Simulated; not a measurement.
{"formula": "C8H13NO5S", "space_group": "Cmc2_1", "property": "electric field gradients and quadrupole couplings", "method": {"name": "r²SCAN+rVV10", "program": "dft", "known_error": "In our tests on 74 crystals, 83 quadrupole couplings of various elements lay typically 10% from the measured ones, and within 25% four times in five, though small ones can be far off."}, "notes": ["The gradients are for atoms at rest. Vzz is the tensor's principal value of largest size. A coupling is the size of eQVzz/h, for the isotope's tabulated quadrupole moment Q (Stone, IAEA, INDC(NDS)-0833, 2021). A site's number counts its element's sites in the structure's order.", "Our tests had no ²H, and no ¹⁴N in a molecule. Where water or a CH₃, NH₃ or NH₄ group turns, a measured coupling is an average, and can be far smaller.", "The remaining notes are on the crystal's structure and ground state.", "In a crystal of molecules, the gap in r²SCAN+rVV10 was typically 35 to 45% narrower than by G₀W₀ in our tests."], "caution": "Some of these results are doubtful; see the notes after them.", "structure": {"cell": {"a": 19.293, "b": 8.072, "c": 6.377}, "sites": [["C", "8b", 0.0619, 0.2104, 0], ["C", "8b", 0.0704, 0.332, 0.1818], ["C", "8b", 0.1251, 0.2193, 0.8611], ["C", "8b", 0.2435, 0.1541, 0.8396], ["H", "4a", 0, 0.1813, 0.7452], ["H", "8b", 0.0606, 0.0842, 0.0651], ["H", "8b", 0.0705, 0.4613, 0.1312], ["H", "8b", 0.1165, 0.3048, 0.2744], ["H", "8b", 0.218, 0.4065, 0.4375], ["H", "8b", 0.2371, 0.0906, 0.69], ["H", "8b", 0.2412, 0.2178, 0.3113], ["O", "4a", 0, 0.1285, 0.4265], ["O", "8b", 0.1283, 0.2818, 0.6889], ["O", "8b", 0.1797, 0.1479, 0.9559], ["N", "4a", 0, 0.2496, 0.8799], ["S", "4a", 0, 0.3088, 0.368]], "relaxed_in": "r²SCAN+rVV10", "starting_structure": "a measured one from the Crystallography Open Database"}, "values": {"sites": {"C1": {"Vzz_1e21_V_per_m2": -1.69, "asymmetry": 0.77}, "C2": {"Vzz_1e21_V_per_m2": 1.81, "asymmetry": 0.66}, "C3": {"Vzz_1e21_V_per_m2": -3.69, "asymmetry": 0.91}, "C4": {"Vzz_1e21_V_per_m2": 4.82, "asymmetry": 0.06}, "H1": {"Vzz_1e21_V_per_m2": 3.21, "asymmetry": 0.19, "isotope": "2H", "quadrupole_coupling_size_MHz": 0.222, "highest_NQR_line_MHz": 0.177}, "H2": {"Vzz_1e21_V_per_m2": 2.48, "asymmetry": 0.05, "isotope": "2H", "quadrupole_coupling_size_MHz": 0.171, "highest_NQR_line_MHz": 0.131}, "H3": {"Vzz_1e21_V_per_m2": 2.64, "asymmetry": 0.04, "isotope": "2H", "quadrupole_coupling_size_MHz": 0.183, "highest_NQR_line_MHz": 0.139}, "H4": {"Vzz_1e21_V_per_m2": 2.76, "asymmetry": 0.03, "isotope": "2H", "quadrupole_coupling_size_MHz": 0.191, "highest_NQR_line_MHz": 0.145}, "H5": {"Vzz_1e21_V_per_m2": 2.77, "asymmetry": 0.11, "isotope": "2H", "quadrupole_coupling_size_MHz": 0.191, "highest_NQR_line_MHz": 0.149}, "H6": {"Vzz_1e21_V_per_m2": 2.76, "asymmetry": 0.09, "isotope": "2H", "quadrupole_coupling_size_MHz": 0.191, "highest_NQR_line_MHz": 0.147}, "H7": {"Vzz_1e21_V_per_m2": 2.75, "asymmetry": 0.09, "isotope": "2H", "quadrupole_coupling_size_MHz": 0.19, "highest_NQR_line_MHz": 0.147}, "O1": {"Vzz_1e21_V_per_m2": 15.8, "asymmetry": 0.19, "isotope": "17O", "quadrupole_coupling_size_MHz": 9.79, "highest_NQR_line_MHz": 2.92}, "O2": {"Vzz_1e21_V_per_m2": -14.9, "asymmetry": 0.04, "isotope": "17O", "quadrupole_coupling_size_MHz": 9.23, "highest_NQR_line_MHz": 2.77}, "O3": {"Vzz_1e21_V_per_m2": 15.7, "asymmetry": 0.42, "isotope": "17O", "quadrupole_coupling_size_MHz": 9.71, "highest_NQR_line_MHz": 2.82}, "N": {"Vzz_1e21_V_per_m2": -10.6, "asymmetry": 0.29, "Vzz_axis": "at 65° to the line to its nearest atom, an H", "isotope": "14N", "quadrupole_coupling_size_MHz": 5.23, "highest_NQR_line_MHz": 4.3}, "S": {"Vzz_1e21_V_per_m2": -18.9, "asymmetry": 0.29, "isotope": "33S", "quadrupole_coupling_size_MHz": 31.7, "highest_NQR_line_MHz": 16.1}}}, "ground_state": {"method": "r²SCAN+rVV10", "program": "dft", "energy_above_hull_meV_per_atom": 234, "magnetic_order": "none"}, "notes_on_the_results": {"notes": ["By Löwdin's projections, N's p orbital along the axis of Vzz holds 1.74 electrons, and the two across it 1.18 each on average. These counts move charge from anions to cations, so they compare only between sites with like neighbours, and to about 0.03 electron. In our tests such counts followed large changes of a gradient, but not always those of about 10%.", "Where the asymmetry is near 1, Vzz's sign and axis say little.", "The remaining notes are on the crystal's structure and ground state.", "Its volume ends 7% smaller than in the measured structure from which it began. The calculation leaves out thermal and zero-point expansion."]}, "run_times": {"this_property": ["r²SCAN+rVV10 single point with electric field gradients (56 atoms, 80 k-points): 17 s on 16 vCPUs (AMD EPYC).", "r²SCAN+rVV10 single point (56 atoms, 80 k-points): 39 s on 16 vCPUs (AMD EPYC).", "Together these used 15 vCPU-minutes."]}}